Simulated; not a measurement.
{"formula": "La2SiO4Se", "space_group": "Pbcm", "property": "point defect", "of": {"defect": "Se on O's site", "site": ["O", "8e", 0.4529, 0.2313, 0.6154]}, "method": {"name": "r²SCAN supercell at one k-point, searched from several starting structures in PBEsol, corrected for its size, and set against HSE06's band edges", "program": "VASP 6.6.1, with our DFT code for the band edges and the permittivity, and pydefect 0.10.1 for the correction", "known_error": "This sort of defect wasn't checked systematically, but donors' levels deeper than 0.1 eV were 0.4 eV from measured ones on average, and anion vacancies' 0.6 eV, and localised holes were up to 0.8 eV too deep; formation energies were 0.5 eV off for Schottky and Frenkel pairs, nearly all in halides, and a like calculation of neutral oxygen vacancies was 0.8 eV off."}, "notes": ["The remaining notes are on the crystal's structure and ground state.", "The gap in r²SCAN is typically 20 to 30% too narrow, by our tests."], "caution": "Some of these results are doubtful; see the notes after them.", "values": {"host_band_gap_eV": 3.75, "stable_charges": [2, 1, 0, -1, -2], "further_charges_may_be_stable": true, "transition_levels": [{"charges": "+2/+1", "above_valence_band_eV": null, "below_conduction_band_eV": null}, {"charges": "+1/0", "above_valence_band_eV": 0.67, "below_conduction_band_eV": 3.08, "kind": "hole localised at the defect"}, {"charges": "0/-1", "above_valence_band_eV": null, "below_conduction_band_eV": null}, {"charges": "-1/-2", "above_valence_band_eV": null, "below_conduction_band_eV": null}], "formation_energy_with_fermi_level_at_valence_band_top_eV": {"+2": 1.86, "+1": 2.04, "0": 2.71, "-1": null, "-2": 9.92}, "formation_energy_with_fermi_level_in_mid_gap_eV": 2.71, "growth_for_these_energies": {"favours_the_defect": "most", "chemical_potentials_from_elements_at_0_K_eV": {"Se": -1.78, "O": -4.63}, "in_equilibrium_with": ["solid La₄Si₂O₇Se₃ from the Materials Project"]}, "opposite_growth": {"chemical_potentials_from_elements_at_0_K_eV": {"Se": -0.13, "O": -2.26}, "in_equilibrium_with": ["solid La₂SiO₅ from the Materials Project"], "adds_to_formation_energy_eV": 0.73}, "unpaired_electrons": {"+2": 0, "+1": 1, "0": 0, "-1": 1, "-2": 0}, "capture_of_a_carrier": {"charge_before": 1, "captures": "electron", "zero_phonon_line_eV": 3.08, "relaxation_energy_eV": 0.97, "mean_phonon_energy_meV": 28, "huang_rhys_factor": 34.6, "classical_barrier_to_nonradiative_capture_eV": 1.16, "emission_peak_if_radiative_eV": 2.12, "emission_width_at_300_K_eV": 0.55}}, "structure": {"cell": {"a": 6.303, "b": 7.346, "c": 11.221}, "sites": [["La", "4c", 0.1067, 0.25, 0], ["La", "4d", 0.3754, 0.5381, 0.25], ["Si", "4c", 0.6114, 0.25, 0], ["O", "8e", 0.2341, 0.5789, 0.0325], ["O", "8e", 0.4529, 0.2313, 0.6154], ["Se", "4d", 0.0803, 0.8989, 0.25]], "relaxed_in": "r²SCAN", "starting_structure": "a calculated one from the Materials Project"}, "ground_state": {"method": "r²SCAN", "program": "our DFT code", "energy_above_hull_meV_per_atom": 0, "magnetic_order": "none"}, "notes_on_the_results": {"notes": ["Charges from +2 to −2 were calculated, in a supercell of 64 atoms whose images lie 9.7 Å apart. There, at one mean-value k-point, away from Γ, VASP relaxed 17 defect structures with PBEsol, and then, with r²SCAN, the best at each charge that the defect held. A relaxation stops, often at its first step in the second functional, once it is predicted to gain under 4 meV more in the first or 8 meV in the second, and that gain is counted. One that runs out of steps may have up to 50 meV left. The size correction (after Kumagai and Oba) uses a static permittivity of 16 to 32 by axis. Of two sites it is on the one that is lowest at a charge of 0, by 0.05 eV in PBEsol. Its other charges were started only there, and on another site its levels may differ.", "Aligned by the mean electrostatic potential, HSE06's valence-band top lies 0.29 eV below r²SCAN's, and its conduction-band bottom 0.53 eV above r²SCAN's, whose gap is 2.93 eV with the supercell's settings. Unless it is said below, a deep level stays put while those edges move, so its depth changes by that edge's shift.", "The level (+2/+1) isn't settled, since if the localised hole comes out too deep, it comes out too near the valence band. The crossing (+2/0) doesn't depend on that, and lies 0.43 eV above the valence-band top. At the level (+1/0) the hole is localised on a pair of Se that were 3.69 Å apart. Its energy is taken from the orbital that it empties, in the distorted cell with that orbital filled, since r²SCAN would spread it out, and moves with the valence-band top from r²SCAN to HSE06. At a charge of −1 the electron has a wide orbital made of the band's own states, so that electron's energy is counted from the conduction-band bottom, and moves with it from r²SCAN to HSE06. It isn't clear whether one of its orbitals shifts with a band edge from r²SCAN to HSE06, which leaves its acceptor level (between 3.04 and 3.57 eV above the valence-band top) and its level (−1/−2) unsettled.", "At a charge of 0, it has 1 Si at 2.23 Å and 3 La at 2.76 to 2.86 Å, where O had 1 Si at 1.64 Å and 3 La at 2.51 to 2.54 Å, and lies 0.7 Å off the site. At a charge of −1, with one unpaired electron and 72% of the atoms' spin on two La, it has 1 Si at 2.24 Å and 3 La at 2.79 to 2.86 Å, where O had 1 Si at 1.64 Å and 3 La at 2.51 to 2.54 Å, and lies 0.7 Å off the site, and one La atom has moved 0.8 Å away from the defect's site. At a charge of +2, it has 1 Si at 2.25 Å and 3 La at 2.77 to 2.87 Å, where O had 1 Si at 1.64 Å and 3 La at 2.51 to 2.54 Å, and lies 0.7 Å off the site, and one Se atom has moved 0.9 Å away from the defect's site, and two Se have formed a bond of 2.39 Å. At a charge of −2, it has 1 Si at 2.41 Å, 3 La at 2.73 to 2.83 Å and 2 O at 2.91 Å, where O had 1 Si at 1.64 Å, 3 La at 2.51 to 2.54 Å and 2 O at 2.60 Å, and lies 0.6 Å off the site. At a charge of +1 the defect has the localised hole. It is shared by two Se, which close from 3.69 to 3.13 Å and hold 42% and 35% of its orbital.", "At a charge of +1 the defect can capture an electron from the conduction-band bottom, which frees 3.08 eV. The atoms then move, by 6.0 amu^½ Å in mass-weighted distance, and give 0.97 eV to phonons, so the emission peaks at 2.12 eV. Of that relaxation, 0.29 eV is the correction for the cell's size, mostly for the ions' polarisation beyond it. The motion and its forces are only those within the cell. By the forces that set off that motion, the phonons' mean energy is 28 meV, and so the Huang–Rhys factor is 35. That makes the band 0.39 eV wide at half its height in the cold, and 0.55 eV at 300 K. The two states' parabolas cross 1.2 eV up, which is the classical barrier to capture without light. Any error in HSE06's gap passes into these energies. Stiff modes rule the phonons' mean energy, so the Huang–Rhys factor is a lower bound. In our tests in GaN, this method's emission peaks were 0.15 to 0.9 eV too low.", "Much of the conduction-band bottom lies on La, whose 4f levels r²SCAN misplaces, so the defect's levels are less sure than usual.", "By this method a hole also traps itself in the perfect crystal, by 0.40 eV, so no more than the rest of its depth binds it to the defect.", "These numbers aren't settled, and are only for information. With the Fermi level at the valence-band top, the formation energy came out at 6.29 eV at a charge of −1. Counted from the valence-band top, the runs put the level (+2/+1) at 0.19 eV, the level (0/−1) at 3.58 eV and the level (−1/−2) at 3.63 eV.", "O₂ is taken as no richer than at 1000 K and 1 bar, and all else is at 0 K. The supercell's shape and volume were held, and the strain around this Se reaches its images, so the formation energies may be too high or too low.", "The charge +1 is stable by only 0.24 eV, which is within this method's error, so it may not be stable at all. An electron that might trap itself beside it wasn't sought. Only the nearest neighbours are listed, so longer bonds may be left out. HSE06 often makes so wide a gap too narrow, by a few tenths of an eV or, in the widest, by over 2 eV, so levels may lie further from one edge or both than is given, and one just inside the true gap may be missed. The edges' error also passes into the formation energies of charged states, and of those with a shallow or localised carrier."]}, "run_times": {"this_property": ["Our DFT code, r²SCAN single point (32 atoms, 16 k-points): 63 s on 4 vCPUs (AMD EPYC 7R43).", "Our DFT code, HSE06 single point (32 atoms, 16 k-points): 3.7 min on 16 vCPUs (Intel Xeon).", "Our DFT code, r²SCAN single point with band energies (32 atoms, 54 k-points, bands at 4 k-points): 17 s on 16 vCPUs (Intel Xeon).", "Our DFT code, r²SCAN DFPT Γ-point phonons, permittivity and Born charges with their ground state (32 atoms, 36 k-points, further k-points of its own for the field's response): 3.6 min on 16 vCPUs (AMD EPYC).", "pydefect, finite-size charge corrections, 23 runs: 2 to 5 s each on 4 vCPUs (AMD EPYC), summing to 65 s.", "Its runs, timed or not, include those on the perfect crystal, and any on an element, but not those behind its hull of competing phases."]}}